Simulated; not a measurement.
{"formula": "Mg2Si", "space_group": "Fm-3m", "property": "relaxed structure and ground state", "method": {"name": "LDA", "program": "dft", "in_general": "The crystal is relaxed with density functional theory in a plane-wave PAW code, using LDA, the local density approximation, with spin. DFT starts from a learned potential's guess (PET-MAD or PET-OMat) where that lies near the starting structure, and from the starting structure too where the guess goes far. A few collinear magnetic orders are tried wherever a moment survives, and the relaxation keeps the starting symmetry unless such an order lowers it. All this is at 0 K, for perfectly ordered crystals, without zero-point energy, spin–orbit coupling, a Hubbard U or long-range dispersion forces.", "caveats": ["Its PAW files were made for PBE, and in tests two programs' LDA formation energies typically differed by 0.01 eV per atom, and by 0.02 in oxides."]}, "values": {"volume_Å3_per_atom": 20.44, "density_g_per_cm3": 2.08, "formation_energy_eV_per_atom": -0.172, "band_gap_eV": 0.11, "least_direct_gap_eV": 1.99, "magnetic_order": "none"}, "structure": {"cell": {"a": 6.26}, "sites": [["Mg", "8c", 0.25, 0.25, 0.25], ["Si", "4a", 0, 0, 0]], "relaxed_in": "LDA", "starting_structure": "a measured one from the Crystallography Open Database", "before_relaxation": {"space_group": "Fm-3m", "cell": {"a": 6.35}, "sites": [["Mg", "8c", 0.25, 0.25, 0.25], ["Si", "4a", 0, 0, 0]]}}, "measured": ["Measured at an unlisted temperature: a = 6.350 Å (Zeitschrift für Metallkunde 66, 605, 1975; COD 1537740). The relaxed volume is 4.2% smaller."], "notes_on_the_results": {"notes": ["Relaxed Mg₂Si: space group Fm-3m, 3 atoms in the primitive cell, 20.44 Å³ per atom, 2.08 g/cm³", "Neighbours: Mg has 4 Si at 2.71 Å and 6 Mg at 3.13 Å. Si has 8 Mg at 2.71 Å [cube].", "Formation energy: −0.172 eV per atom, from hcp Mg (space group P6_3/mmc) and Si (space group Fd-3m).", "Magnetism: no moments survive from a start with parallel spins.", "Band gap (LDA): 0.11 eV, indirect, from Γ to X. The least direct gap is 1.99 eV, at Γ."]}, "run_times": {"this_calculation": ["LDA single point, 4 runs (3 atoms): from 1 s (5×5×5 k-mesh, spin-polarised) to 1 s (6×6×6 k-mesh, light settings) on 4 vCPUs (Intel Xeon), summing to 4 s.", "LDA relaxation (3 atoms, 7×7×7 k-mesh, 4 steps): 2 s on 4 vCPUs (Intel Xeon).", "LDA single point with band energies, 3 runs (3 atoms, 7×7×7 k-mesh): from 1 s (bands at 73 k-points) to 1 s (bands at 11 k-points) on 4 vCPUs (Intel Xeon), summing to 3 s.", "Together these used 36 vCPU-seconds."]}}